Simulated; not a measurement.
{"formula": "Zr5Si3", "space_group": "P6_3/mcm", "property": "relaxed structure and formation energy", "method": {"name": "r²SCAN", "program": "dft", "known_error": "On alloys and other crystals with few anions or none in our tests, it missed measured formation enthalpies by 0.05 eV per atom and volumes by 1.5% on average."}, "notes": ["A learned potential took the relaxation's first steps, and DFT finished it. No distortion of lower symmetry was looked for, except any that an order of spins or orbitals brings, so the crystal may be unstable against one.", "The hull is built from a list of measured and predicted phases of these elements, in the same method. Most of those were relaxed by a learned potential and then loosely by DFT, which in a few left the potential's cell as it was.", "In our tests the cohesive energies of 22 transition metals missed by 0.4 eV per atom on average, and a compound carries its elements' errors in proportion.", "The states at the Fermi level are averaged over about 0.1 eV.", "A label such as Zr1 counts that element's sites, in the structure's order.", "The formation energy is relative to ω-Zr (lower in r²SCAN than its usual form) and diamond Si.", "Our list of phases has no other structure of this formula, so none was compared."], "structure": {"cell": {"a": 7.997, "c": 5.573}, "sites": [["Zr", "4d", "1/3", "2/3", 0], ["Zr", "6g", 0.2543, 0, 0.25], ["Si", "6g", 0.6112, 0, 0.25]], "relaxed_in": "r²SCAN", "before_relaxation": {"source": "a measured one from the Crystallography Open Database", "space_group": "P6_3/mcm", "cell": {"a": 7.886, "c": 5.558}, "sites": [["Zr", "4d", "1/3", "2/3", 0], ["Zr", "6g", 0.25, 0, 0.25], ["Si", "6g", 0.61, 0, 0.25]]}}, "values": {"formation_energy_eV_per_atom": -0.868, "energy_above_hull_meV_per_atom": 22, "cohesive_energy_eV_per_atom": 6.17, "band_gap_eV": 0.0, "states_at_fermi_level_per_eV_per_atom": 0.37, "unenhanced_sommerfeld_coefficient_mJ_per_K2_per_mol_of_atoms": 0.86, "density_g_per_cm3": 5.82, "volume_Å3_per_atom": 19.29, "magnetic_order": "none", "dimensions_of_bonding": 3, "is_polar": false, "nearest_neighbours_Å": {"Zr–Si": 2.73, "Zr–Zr": 2.79}, "neighbours": {"Zr1": "8 Zr (2 at 2.79 and 6 at 3.34 Å) and 6 Si at 2.84 Å", "Zr2": "5 Si (2 at 2.73, 1 at 2.85 and 2 at 2.99 Å) and 10 Zr (4 at 3.34, 4 at 3.45 and 2 at 3.52 Å)", "Si": "9 Zr at 2.73 to 2.99 Å"}, "shortest_distances_of_other_pairs_Å": {"Si–Si": 3.31}, "lowest_mixture_of_other_formulas": [{"formula": "Zr3Si2", "space_group": "P4/mbm", "share_of_atoms": 0.625, "formation_energy_eV_per_atom": -0.928, "structure_is_from": "the Materials Project"}, {"formula": "Zr2Si", "space_group": "I4/mcm", "share_of_atoms": 0.375, "formation_energy_eV_per_atom": -0.827, "structure_is_from": "the Materials Project"}], "energy_above_that_mixture_meV_per_atom": 22}, "measured": ["Measured at an unlisted temperature: a = 7.886 Å and c = 5.558 Å (Monatshefte für Chemie 84, 677, 1953; COD 1540890). The relaxed volume is 3.1% larger. In the measured cell, the relaxed fractional coordinates put every atom within 0.04 Å of its measured place.", "Measured: Sommerfeld coefficient 2.92 mJ/(K²·mol of atoms) (low-temperature specific heat).", "Measured: band gap 0 eV (a metal, no gap).", "Measured: density 5.9 g/cm³.", "Measured: density 5.99 g/cm³.", "Measured: formation enthalpy -576.1 kJ/mol, or -0.7464 eV/atom (hexagonal).", "Measured: formation enthalpy -576 kJ/mol, or -0.746 eV/atom (298 K).", "Measured: formation enthalpy -146.7 kcal/mol (298 K).", "Measured: volume 18.71 Å³/atom (diffraction)."], "notes_on_the_results": {"notes": ["The relaxed crystal is itself among the listed phases, one from the Materials Project, and the Materials Project or the COD lists a sample in its space group.", "No lower state came from starting with parallel or opposed spins."]}, "run_times": {"relaxation_and_ground_state": ["r²SCAN single point, 9 runs (16 atoms): from 6 s (175 k-points, light settings) to 53 s (175 k-points, spin-polarised, light settings) on 4 vCPUs (AMD EPYC), summing to 4.0 min.", "r²SCAN single point, 4 runs: from 6 s (16 atoms, 441 k-points) to 2.6 min (32 atoms, 100 k-points, spin-polarised, light settings) on 16 vCPUs (AMD EPYC), summing to 3.6 min.", "r²SCAN relaxation (16 atoms, 175 k-points, 4 steps): 31 s on 16 vCPUs (AMD EPYC).", "r²SCAN single point with band energies (16 atoms, 175 k-points, bands at 96 k-points): 7 s on 16 vCPUs (AMD EPYC).", "Together these used 84 vCPU-minutes."]}}